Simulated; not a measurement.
{"formula": "Na2CoGeO4", "space_group": "Pmn2_1", "property": "altermagnetism and spin splitting", "method": {"name": "r²SCAN+U (U = 2.3 eV on Co)", "program": "dft", "known_error": "Its classing of a given order agreed with a second analysis for all 137 antiferromagnets in our tests, so it is as sure as the calculated order and structure."}, "notes": ["In the calculated order, spins are opposed in half of the Co–Co pairs at 4.55 Å and in all at 5.35 Å. The real crystal's pattern can be another.", "The remaining notes are on the crystal's structure and ground state.", "A real form can lie above another if it is made at high pressure or temperature. DFT can also misrank two forms, as r²SCAN puts rutile above anatase, and hcp Co above bcc.", "In our tests on oxides, the gap in r²SCAN with a U missed measured ones by 0.5 eV on average, and was about as often too wide as too narrow.", "r²SCAN+U can choose the wrong magnetic order, or give one to a crystal that really has none."], "caution": "The crystal's structure or ground state is in some doubt; see the notes after the results.", "values": {"is_altermagnet": false, "largest_spin_moment_within_a_sphere_μB": 2.49, "best_other_order_less_best_altermagnet_meV_per_magnetic_atom": -1.4}, "measured": ["Measured on Na2CoGeO4 (phase not stated): ordered moment 3 μB (for Co, 1.2 K)."], "structure": {"cell": {"a": 6.395, "b": 6.217, "c": 5.347}, "sites": [["Na", "4b", 0.2466, 0.1638, 0], ["Co", "2a", 0, 0.353, 0.491], ["Ge", "2a", 0, 0.655, 0.9861], ["O", "2a", 0, 0.3991, 0.1241], ["O", "2a", 0, 0.6313, 0.6589], ["O", "4b", 0.2285, 0.8018, 0.0692]], "relaxed_in": "r²SCAN+U (U = 2.3 eV on Co)", "starting_structure": "a calculated one from the Materials Project"}, "ground_state": {"method": "r²SCAN+U", "program": "dft", "energy_above_hull_meV_per_atom": 28, "magnetic_order": "antiferromagnetic"}, "notes_on_the_results": {"notes": ["It isn't an altermagnet, since a translation takes one spin's atoms to the other's, which makes the two spins' bands the same at every k-point. Of the orders that were searched, the best altermagnet lies 1.4 meV per Co higher. That compares the best order of each sort on the structure and k-points of the search's rougher runs, and so leaves out what each gains by relaxing.", "The remaining notes are on the crystal's structure and ground state.", "The crystal lies 28 meV per atom above another structure of this formula, a measured one (COD 1530341) in space group Pc."]}}